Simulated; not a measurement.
{"formula": "ZrGeSi", "space_group": "Cmcm", "property": "orbital make-up of the electronic states", "method": {"name": "r²SCAN, with Löwdin's projections of the states", "program": "our DFT code", "known_error": "In our tests on 61 crystals, our DFT code and VASP agreed within 0.05 eV on a centre and 1 point on a share nine times in ten, but another choice of orbitals often changes a share by 10 to 60% of itself, and typically moves a centre by 0.1 eV, or by 0.3 for an early metal's d and 0.7 for a metal's p."}, "notes": ["Our DFT code projects the states on free atoms' orbitals, made orthogonal by Löwdin's method, and our own script averages over energy, so counts and shares are approximate.", "A shell's centre is the mean energy of the middle 80% of its filled states, over all its element's atoms, and its marks are the means around their 10% and 90% points. Its count includes its share of the bonds, so a formally empty shell has one too.", "Energies are from the Fermi level, and states are counted down to −17 eV. A shell may have gaps between its marks, so its centre is a mean and needn't be a level. Weight in a distant band can pull a mark far out, and the centre too.", "Densities of states are of both spins, and are converged to about 5%, except beside narrow peaks and in dips. Those at the Fermi level are averaged over about 0.1 eV, so beside a steep edge they take in its tail.", "The rest of the states lies in shells that aren't named, such as most elements' outer s, or in no orbital, as between the atoms. Most metals' empty p shells aren't projected on, so their neighbours' counts and shares take in part of that weight."], "structure": {"cell": {"a": 3.761, "b": 15.028, "c": 3.718}, "sites": [["Zr", "4c", 0, 0.103, 0.25], ["Ge", "4c", 0, 0.7496, 0.25], ["Si", "4c", 0, 0.4494, 0.25]], "relaxed_in": "r²SCAN", "starting_structure": "a calculated one from the Alexandria database"}, "values": {"filled_shells": {"Zr 4d": {"electrons_per_atom": 3.3, "centre_eV": -2.94, "lower_mark_eV": -7.6, "upper_mark_eV": -0.9}, "Ge 4s": {"electrons_per_atom": 1.4, "centre_eV": -8.94, "lower_mark_eV": -12.1, "upper_mark_eV": -4.0}, "Ge 4p": {"electrons_per_atom": 2.7, "centre_eV": -3.85, "lower_mark_eV": -9.3, "upper_mark_eV": -1.5}, "Si 3p": {"electrons_per_atom": 2.8, "centre_eV": -4.08, "lower_mark_eV": -8.3, "upper_mark_eV": -1.9}}, "states_at_the_fermi_level_per_eV_per_atom": 0.2, "mean_states_per_eV_per_atom_in_ranges_from_the_fermi_level": {"−1.5 to 0 eV": 0.26, "−0.3 to 0 eV": 0.14, "0 to 0.3 eV": 0.27, "0 to 1.5 eV": 0.43}, "shares_at_the_fermi_level_percent": {"Zr 4d": 55, "Ge 4p": 19, "Si 3p": 12, "Ge 4s": 9, "the rest": 6}, "states_at_the_fermi_level_per_eV_per_atom_of_its_element": {"Zr 4d": 0.34, "Ge 4s": 0.052, "Ge 4p": 0.11, "Si 3p": 0.072}}, "ground_state": {"method": "r²SCAN", "program": "our DFT code", "energy_above_hull_meV_per_atom": 8, "magnetic_order": "none"}, "notes_on_the_results": {"notes": ["Within 1.5 eV of the Fermi level the density of states, per eV and atom and averaged over about 0.1 eV, is highest (0.52) at the upper end of that range. Within 1.5 eV of the Fermi level it is lowest (0.14) at −0.15 eV."]}, "run_times": {"this_property": ["Our DFT code, r²SCAN single point with density of states (6 atoms, 10×10×10 k-mesh, 18×18×18 k-mesh for the density of states): 21 s on 16 vCPUs (AMD EPYC)."]}}